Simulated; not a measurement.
{"formula": "GdVO4", "space_group": "I4_1/amd", "property": "the elastic constants, and the bulk, shear and Young's moduli, in a hybrid", "method": {"name": "small strains in a hybrid, starting from the crystal as relaxed in B3LYP", "program": "dft", "run_in": "B3LYP", "as_run": ["The DFT code strained the relaxed crystal in B3LYP. Its stresses aren't corrected for its coarse k-mesh, since we make no such correction for a magnetic insulator."], "in_general": "The crystal is strained slightly along each independent direction, in the hybrid that relaxed it and its own magnetic order. Each cell's atoms are relaxed on a coarse k-mesh, and r²SCAN's change of stress on a fine one corrects for that, except in a magnetic or correlated insulator, or where a strain nearly closes r²SCAN's gap. The moduli are Hill's means at 0 K. The DFT code relaxes the crystal and each strained cell's atoms, and gives the stresses. Our own scripts combine them and fit the constants."}, "notes": ["The DFT code strained the relaxed crystal in B3LYP. Its stresses aren't corrected for its coarse k-mesh, since we make no such correction for a magnetic insulator."], "caution": "Some of these results are doubtful; see the notes after them.", "structure": {"origin_choice": 2, "cell": {"a": 7.272, "c": 6.39}, "sites": [["Gd", "4a", 0, 0.75, 0.125], ["V", "4b", 0, 0.25, 0.375], ["O", "16h", 0, 0.0689, 0.2049]], "relaxed_in": "B3LYP", "starting_structure": "a measured one from the Crystallography Open Database"}, "values": {"bulk_modulus_in_GPa": 125, "shear_modulus_in_GPa": 49, "Young's_modulus_in_GPa": 130}, "notes_on_the_results": {"notes": ["Elastic constants in GPa (atoms relaxed under strains of about 1%, x along a and y in the plane of a and b): C₁₁ = 223, C₁₂ = 40.2, C₁₃ = 81.9, C₃₃ = 300, C₄₄ = 46.2, C₆₆ = 16.6.", "A polycrystal, by Hill's mean: bulk modulus 125 GPa, shear modulus 48.8 GPa, Young's modulus 130 GPa, Poisson's ratio 0.33. The crystal is so anisotropic that the mean is only a rough guide, since Reuss's and Voigt's bounds put the shear modulus between 39.7 and 58.0 GPa."]}, "run_times": {"this_calculation": ["B3LYP relaxation in a fixed cell for the elastic constants, 5 runs (12 atoms, 3×3×3 k-mesh, spin-polarised): from 24 s (4 steps) to 59 s (6 steps) on 16 vCPUs, summing to 3.0 min."]}}